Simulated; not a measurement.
{"formula": "PbMn2F8", "space_group": "I-42m", "property": "relaxed structure and formation energy", "method": {"name": "r²SCAN+U (U = 1.7 eV on Mn)", "program": "dft", "known_error": "On oxides and halides with a U in our tests, it missed measured formation enthalpies by 0.03 eV per atom and volumes by 1% on average. Its competing phases and elements may have used any of our builds. Put on one zero, their energies agreed within 0.13 meV per atom in nine of ten, but about one magnetic run in fifty ended in another state."}, "notes": ["The values with spin–orbit coupling rest on a further run, with no atom moved and the spins started along c. All the others leave it out. In our tests on four compounds of Pb, formation energies lay 0.12 eV per atom below measured enthalpies on average without the coupling, and 0.03 below with it.", "The hull is built from a list of measured and predicted phases of these elements, in the same method. Most of those were relaxed by a learned potential and then loosely by DFT, which in a few left the potential's cell as it was.", "The energies of the metals with a U, and of O₂, F₂ and Cl₂, each have a shift that is fitted to measured formation enthalpies.", "In our tests on fluorides of Cr and Co, the method favoured the metal's higher valence by about 0.2 eV per metal atom, which bears on the energy above the hull.", "A label such as F1 counts that element's sites, in the structure's order.", "The formation energy is relative to fcc Pb, Mn's fitted energy and F₂'s fitted energy.", "In our tests on five chlorides and bromides, the gap in r²SCAN with a U was up to 1.5 eV too narrow. We have tested no fluoride, whose gap may be several eV too narrow.", "With spin–orbit coupling a gap in r²SCAN+U is usually too narrow, so it needn't be nearer the real one than the gap without.", "r²SCAN+U can choose the wrong magnetic order, or give one to a crystal that really has none."], "caution": "Some of these results are doubtful; see the notes after them.", "values": {"formation_energy_eV_per_atom": -2.737, "energy_above_hull_meV_per_atom": 0, "band_gap_eV": 1.97, "gap_is_direct": true, "least_direct_gap_eV": 1.97, "density_g_per_cm3": 5.25, "volume_Å3_per_atom": 13.49, "magnetic_order": "ferromagnetic", "kind_of_order_is_decided_in_this_method": false, "net_moment_μB_per_formula_unit": 8.0, "formation_energy_with_spin_orbit_eV_per_atom": -2.7, "band_gap_with_spin_orbit_eV": 1.87, "dimensions_of_bonding": 3, "is_polar": false, "nearest_neighbours_Å": {"Mn–F": 1.83, "Pb–F": 2.44}, "neighbours": {"Pb": "8 F (4 at 2.44 and 4 at 2.71 Å)", "Mn": "6 F (2 at 1.83, 2 at 1.88 and 2 at 2.18 Å) [MnF₆ octahedron, uneven bonds]", "F1": "1 Mn at 1.83 Å and 1 Pb at 2.44 Å (Mn–F–Pb 162°)", "F2": "2 Mn at 1.88 and 2.18 Å (134° apart) and 1 Pb at 2.71 Å"}, "shortest_distances_of_other_pairs_Å": {"Pb–Mn": 3.72, "Mn–Mn": 3.75}, "lowest_mixture_of_other_formulas": [{"formula": "PbMn3F10", "space_group": "C2/c", "share_of_atoms": 0.636, "formation_energy_eV_per_atom": -2.782, "structure_is_by_analogy": true}, {"formula": "PbMnF6", "space_group": "R-3m", "share_of_atoms": 0.364, "formation_energy_eV_per_atom": -2.612, "structure_is_from": "our own calculations"}], "energy_above_that_mixture_meV_per_atom": -17}, "structure": {"cell": {"a": 4.94, "c": 12.162}, "sites": [["Pb", "2a", 0, 0, 0], ["Mn", "4e", 0, 0, 0.3059], ["F", "8i", 0.187, 0.187, 0.4112], ["F", "8i", 0.1876, 0.1876, 0.195]], "relaxed_in": "r²SCAN+U (U = 1.7 eV on Mn)", "before_relaxation": {"source": "a calculated one from the Open Quantum Materials Database", "space_group": "I-4", "cell": {"a": 4.848, "c": 11.609}, "sites": [["Pb", "2a", 0, 0, 0], ["Mn", "4e", 0, 0, 0.3086], ["F", "8g", 0.1601, 0.2167, 0.4175], ["F", "8g", 0.1829, 0.7989, 0.807]]}}, "notes_on_the_results": {"notes": ["DFT reaches this structure both by itself and after a learned potential has taken the relaxation's first steps. No distortion of lower symmetry was looked for, except any that an order of spins or orbitals brings, so the crystal may be unstable against one.", "The crystal's relaxation began in space group I-4 with 11 atoms in the primitive cell, and ended within 0.03 Å of the higher symmetry of space group I-42m.", "Through its 8 F, Pb shares edges with 2 Mn, and corners with 8 Mn. Through its 6 F, Mn shares an edge with 1 Pb, and corners with 4 Pb and 4 Mn (Mn–F–Mn 134°).", "Another structure of this formula, one built by analogy with a form of PbAu₂F₈, in space group C2, lies 3 meV per atom above the crystal, which counts as a tie, and its volume is about 8% larger.", "The magnetic order is undecided, since the lowest states are too close to rank with confidence.", "The gap depends on the order: in r²SCAN+U and on the same k-points, another state, with opposed spins and no net moment, has a gap that is 0.12 eV wider.", "Occupations of the d shells' natural orbitals, out of 1 for each spin, with U = 1.7 eV on Mn: Mn, majority 1.00, 0.99 × 2, 0.98, 0.37 and minority 0.21, 0.11, 0.09, 0.06 × 2.", "The electrons with a U may settle in several states, and this is the lowest that a search found in this cell.", "The band gap is direct, at Γ. Both edges of the gap belong to the majority spin."]}, "run_times": {"relaxation_and_ground_state": ["The learned potential PET-OMat, first guess at the structure, which DFT may not use (11 atoms): 10 s on 4 vCPUs (AMD EPYC).", "r²SCAN+U single point, 18 runs (spin-polarised): from 8 s (11 atoms, 32 k-points, light settings) to 59 s (11 atoms, 432 k-points) on 4 vCPUs (Intel Xeon), summing to 8.8 min.", "r²SCAN+U single point, 2 runs (spin-polarised): 22 s (44 atoms, 16 k-points, light settings) and 24 s (22 atoms, 216 k-points) on 16 vCPUs (Intel Xeon).", "r²SCAN+U search for the lowest filling of the orbitals, 3 runs (11 atoms, spin-polarised, light settings): from 15 s to 19 s (both of those: 3×3×3 k-mesh) on 4 vCPUs (Intel Xeon), summing to 51 s.", "r²SCAN+U relaxation, 4 runs (spin-polarised): from 15 s (11 atoms, 75 k-points, 8 steps) to 2.2 min (44 atoms, 108 k-points, 2 steps) on 16 vCPUs (Intel Xeon), summing to 3.9 min.", "r²SCAN+U relaxation (11 atoms, 4×4×4 k-mesh, spin-polarised, 6 steps): 44 s on 4 vCPUs (Intel Xeon).", "r²SCAN+U single point with band energies, 2 runs (11 atoms, 432 k-points, spin-polarised): 15 s (bands at 16 k-points) and 19 s (bands at 55 k-points) on 16 vCPUs (Intel Xeon).", "r²SCAN+U single point with band energies, 2 runs (11 atoms, spin-polarised): 22 s (36 k-points, bands at 12 k-points) and 48 s (432 k-points, bands at 6 k-points) on 4 vCPUs (Intel Xeon).", "r²SCAN+U+SOC single point with band energies (11 atoms, 36 k-points, bands at 12 k-points): 26 s on 4 vCPUs (Intel Xeon).", "r²SCAN+U+SOC single point with band energies (11 atoms, 36 k-points, with a search for the band edges over many further k-points): 17 s on 16 vCPUs (Intel Xeon).", "Together these used 2.3 vCPU-hours."]}}